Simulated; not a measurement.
{"formula": "Pd2AuGa8", "space_group": "C2/m", "property": "electric field gradients and quadrupole couplings", "method": {"name": "r²SCAN", "program": "dft", "known_error": "These runs use's own PAW data, which differ from the ground state's."}, "notes": ["The gradients are for atoms at rest. Vzz is the tensor's principal value of largest size. A coupling is the size of eQVzz/h, for the isotope's tabulated quadrupole moment Q (Stone, IAEA, INDC(NDS)-0833, 2021). A site's number counts its element's sites in the structure's order.", "Spin–orbit coupling is left out, which can move the gradients at and beside Au. In our tests it moved some heavy elements' by next to nothing, and Bi's in Bi₂Se₃ by over half."], "caution": "Some of these results are doubtful; see the notes after them.", "structure": {"cell": {"a": 6.963, "b": 14.873, "c": 4.8, "beta": 133.28}, "sites": [["Pd", "4g", 0, 0.3426, 0], ["Au", "2a", 0, 0, 0], ["Ga", "4h", 0, 0.0997, 0.5], ["Ga", "4i", 0.4538, 0, 0.7045], ["Ga", "8j", 0.2489, 0.3134, 0.755]], "relaxed_in": "r²SCAN", "starting_structure": "a calculated one from the Alexandria database"}, "values": {"sites": {"Pd": {"Vzz_1e21_V_per_m2": null}, "Au": {"Vzz_1e21_V_per_m2": -12.4, "asymmetry": 0.25, "Vzz_axis": "at 26° to its shortest bond (to Ga)", "isotope": "197Au", "quadrupole_coupling_size_MHz": 164, "highest_NQR_line_MHz": 82.8}, "Ga1": {"Vzz_1e21_V_per_m2": -3.69, "asymmetry": 0.86, "isotope": "69Ga", "quadrupole_coupling_size_MHz": 15.3, "highest_NQR_line_MHz": 8.52}, "Ga2": {"Vzz_1e21_V_per_m2": -9.22, "asymmetry": 0.53, "isotope": "69Ga", "quadrupole_coupling_size_MHz": 38.1, "highest_NQR_line_MHz": 19.9}, "Ga3": {"Vzz_1e21_V_per_m2": -7.23, "asymmetry": 0.78, "isotope": "69Ga", "quadrupole_coupling_size_MHz": 29.9, "highest_NQR_line_MHz": 16.4}}}, "ground_state": {"method": "r²SCAN", "program": "dft", "energy_above_hull_meV_per_atom": 74, "magnetic_order": "none"}, "notes_on_the_results": {"notes": ["In 10²¹ V/m², Vzz comes out as +0.96 (asymmetry 0.18) at Pd. That isn't given as a value, since it changes much with the k-points.", "At Au, a coarser mesh of k-points changes the gradient by 8%.", "By Löwdin's projections in the DFT code, Au's d orbitals hold 9.56 electrons, and dxy + dx²−y² − (dxz + dyz)/2 − dz² is +0.06, with z along the axis of Vzz. These counts move charge from anions to cations, so they compare only between sites with like neighbours, and to about 0.03 electron. A positive imbalance makes Vzz more positive, but uneven p orbitals, which aren't counted, often outweigh it.", "The gradient at Au is less sure than the known error says. Those of linear gold(I) were 11 to 38% too small, and those of square-planar gold(III) up to 1.9 mm/s off, most of all where the measured one is near zero.", "At Ga1, Ga2 and Ga3, a coarser mesh of k-points may change the gradient by up to a quarter, or by 0.04 × 10²¹ V/m² where it is small.", "Where the asymmetry is near 1, Vzz's sign and axis say little."]}, "run_times": {"this_property": ["r²SCAN single point with electric field gradients (11 atoms, 972 k-points): 79 s on 4 vCPUs (Intel Xeon).", "r²SCAN single point with electric field gradients on a coarser k-mesh as a check (11 atoms, 480 k-points): 81 s on 4 vCPUs (Intel Xeon).", "r²SCAN single point (11 atoms, 480 k-points): 22 s on 16 vCPUs (AMD EPYC).", "Together these used 17 vCPU-minutes."]}}